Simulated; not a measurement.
{"formula": "PtCuAu2", "space_group": "R3m", "property": "relaxed structure and formation energy", "method": {"name": "r²SCAN", "program": "dft", "known_error": "On alloys and other crystals with few anions or none in our tests, it missed measured formation enthalpies by 0.05 eV per atom and volumes by 1.5% on average. Its competing phases and elements may have used any of our builds. Put on one zero, their energies agreed within 0.13 meV per atom in nine of ten, but about one magnetic run in fifty ended in another state."}, "notes": ["A learned potential took the relaxation's first steps, and DFT finished it. No distortion of lower symmetry was looked for, except any that an order of spins or orbitals brings, so the crystal may be unstable against one.", "The values with spin–orbit coupling rest on a further run, with no atom moved. All the others leave it out.", "The hull is built from a list of measured and predicted phases of these elements, in the same method. Most of those were relaxed by a learned potential and then loosely by DFT, which in a few left the potential's cell as it was.", "In our tests the cohesive energies of 22 transition metals missed by 0.4 eV per atom on average, and a compound carries its elements' errors in proportion.", "The states at the Fermi level are averaged over about 0.1 eV.", "A label such as Au1 counts that element's sites, in the structure's order.", "The formation energy is relative to fcc Pt, fcc Cu and fcc Au.", "Our list of phases has no other structure of this formula, so none was compared."], "structure": {"cell": {"a": 2.813, "c": 27.293}, "sites": [["Pt", "3a", 0, 0, 0], ["Cu", "3a", 0, 0, 0.2587], ["Au", "3a", 0, 0, 0.5142], ["Au", "3a", 0, 0, 0.7554]], "relaxed_in": "r²SCAN", "before_relaxation": {"source": "a calculated one from the Alexandria database", "space_group": "R3m", "cell": {"a": 2.837, "c": 27.696}, "sites": [["Pt", "3a", 0, 0, 0], ["Cu", "3a", 0, 0, 0.2586], ["Au", "3a", 0, 0, 0.5135], ["Au", "3a", 0, 0, 0.7549]]}}, "values": {"formation_energy_eV_per_atom": -0.042, "energy_above_hull_meV_per_atom": 51, "cohesive_energy_eV_per_atom": 4.15, "band_gap_eV": 0.0, "states_at_fermi_level_per_eV_per_atom": 0.36, "unenhanced_sommerfeld_coefficient_mJ_per_K2_per_mol_of_atoms": 0.85, "density_g_per_cm3": 17.38, "volume_Å3_per_atom": 15.58, "magnetic_order": "none", "formation_energy_with_spin_orbit_eV_per_atom": -0.042, "band_gap_with_spin_orbit_eV": 0.0, "states_at_fermi_level_with_spin_orbit_per_eV_per_atom": 0.37, "dimensions_of_bonding": 3, "is_polar": true, "nearest_neighbours_Å": {"Pt–Cu": 2.6, "Cu–Au": 2.67, "Au–Au": 2.81}, "neighbours": {"Pt": "3 Cu at 2.60 Å, 6 Pt at 2.81 Å and 3 Au at 2.92 Å [cuboctahedron]", "Cu": "3 Pt at 2.60 Å, 3 Au at 2.67 Å and 6 Cu at 2.81 Å [cuboctahedron]", "Au1": "3 Cu at 2.67 Å and 9 Au (6 at 2.81 and 3 at 2.99 Å) [cuboctahedron]", "Au2": "9 Au (6 at 2.81 and 3 at 2.99 Å) and 3 Pt at 2.92 Å [cuboctahedron]"}, "lowest_mixture_of_other_formulas": [{"formula": "PtCu", "space_group": "R-3m", "share_of_atoms": 0.5, "formation_energy_eV_per_atom": -0.184, "structure_is_from": "the Materials Project"}, {"formula": "Au", "share_of_atoms": 0.5}], "energy_above_that_mixture_meV_per_atom": 51}, "notes_on_the_results": {"notes": ["No lower state came from starting with parallel or opposed spins."]}, "run_times": {"relaxation_and_ground_state": ["The learned potential PET-MAD, first guess at the structure, which DFT may not use (4 atoms): 20 s on 4 vCPUs (AMD EPYC).", "r²SCAN single point, 8 runs: from 7 s (4 atoms, 128 k-points, spin-polarised) to 33 s (8 atoms, 361 k-points, spin-polarised, light settings) on 4 vCPUs (Intel Xeon), summing to 2.0 min.", "r²SCAN single point, 2 runs (8 atoms, 392 k-points, spin-polarised, light settings): 18 to 22 s each on 16 vCPUs (Intel Xeon).", "r²SCAN relaxation (4 atoms, 675 k-points, 6 steps): 20 s on 4 vCPUs (Intel Xeon).", "r²SCAN relaxation (4 atoms, 3,456 k-points, 6 steps): 33 s on 16 vCPUs (Intel Xeon).", "r²SCAN single point with band energies (4 atoms, 784 k-points, bands at 338 k-points): 40 s on 4 vCPUs (Intel Xeon).", "r²SCAN single point with density of states (4 atoms, 2,646 k-points): 38 s on 4 vCPUs (Intel Xeon).", "r²SCAN+SOC single point with density of states (4 atoms, 2,646 k-points): 46 s on 16 vCPUs (Intel Xeon).", "Together these used 48 vCPU-minutes."]}}